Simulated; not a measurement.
{"material": "amorphous SiO₂/largely crystalline HfO₂ with an oxide layer of 75% Yb and 25% Ta", "family": "dipole layers between amorphous silica and largely crystalline hafnia", "design": {"dopant": "Yb", "codopant": "Ta", "share": 25}, "added_cations_1e14_per_cm2": {"Ta": 1.81, "Yb": 5.44}, "method": "Learned potentials made this structure. NEP89 quenched the two films, and PET-MAD relaxed them, and then, with every mass set to 25 u, melted the middle of the stack at 5000 K, held it at 3200 K for 4.5 ps, cooled it to 1400 K in 9 ps and then to 100 K, and relaxed it. r²SCAN in VASP at 420 eV (PAW, Γ point, dipole correction) then relaxed it for up to 12 steps, towards 0.12 eV/Å. Atoms tagged 0 stayed where the potentials put them, and those tagged 2 moved as one body. A threshold shift is the vacuum step of a blank, which is the same stack with a layer of HfO₂, less this stack's. The learned potential is poor for open 4f shells, so it melted Lu in place of Yb, and only the DFT relaxation tells the two apart. There Yb is trivalent, with its 4f electrons held in the core, so their levels are left out of the gap. Our DFT code has no PAW file of Eu, Gd or Yb with 4f in the core, so VASP calculated these cells. The undoped ones are our DFT code's.", "check_against_measurements": "This method missed its check: for six elements, differences between mean shifts were 0.32 V off, where 0.25 was allowed and predicting no change gives 0.44. That supports a large change's direction, and not its size. The other quantities are unchecked. No measured shift was compared for Yb.", "limits": "There is no silicon channel, gate metal or fixed charge, and the layer was put at the interface by hand. The potentials have no explicit long-range electrostatics. PET-MAD's energies favour large dipoles more than r²SCAN's do, so it probably exaggerates differences between layers. The slab's free faces can set its gap. The melt's height is fixed by an assumed volume for each oxide, which the added thickness mostly repeats.", "note": "This is one small glass. Its step scatters from glass to glass by 0.6 to 1.2 V, depending on the layer, so only the mean of many is a prediction. A state's shares are of its weight inside VASP's PAW spheres, and another division would give other shares.", "zero_of_the_shifts": "The blank only adds HfO₂ to HfO₂, which should shift nothing, yet its vacuum step lies 0.26 ± 0.05 V from that of the stack with no layer, for an unknown cause. So the zero of these shifts is unsure by about that much, and those from the blank were mostly more negative than the measured ones.", "threshold_shift_of_all_cells_V": {"mean": 0.003, "standard_error": 0.075, "cells": 128, "mean_from_the_stack_with_no_layer": 0.268}, "r2SCAN": {"vacuum_step_hafnia_less_silica_eV": -1.116, "slab_gap_eV": 4.333, "highest_filled_state_shares": {"O": 0.93, "Si": 0.0, "Hf": 0.03, "Yb": 0.03, "Ta": 0.0}, "lowest_empty_state_shares": {"O": 0.14, "Si": 0.0, "Hf": 0.25, "Yb": 0.05, "Ta": 0.54}, "threshold_shift_V": -0.235, "largest_force_left_eV_per_angstrom": 0.173, "dopants": {"Ta": {"effective_coordination_number": 4.82, "oxygen_bond_angstrom": 1.955, "share_of_its_oxygens_on_Si": 0.27, "share_of_its_oxygens_on_Hf": 0.73}, "Yb": {"effective_coordination_number": 4.65, "oxygen_bond_angstrom": 2.201, "share_of_its_oxygens_on_Si": 0.46, "share_of_its_oxygens_on_Hf": 0.54}}, "Si_O_Si_bridges": 41, "oxygens_on_one_Si": 14, "O_O_bonds": 0}, "structure_from_the_learned_potentials": {"cell_angstrom": [10.5, 10.5, 29.0], "elements": "O O O O Si O O Si O Si O Si O O O O O Si Si O O Si Si Si O Si O O O Si O O O Si Si O O O Si O Si O O Si O Si O O Si O O O O O Si O O O O O O Si O Si Si O O O Si O O Si O O Hf O O O O O Hf O Hf Hf O O O Hf Hf O Hf Hf O O Hf Hf O O O O O O O O O Hf O O Hf Hf O O O O O O O Hf O O O Hf Hf Hf O Hf Hf O O O Hf O O O Hf O O O Hf O Hf O Hf O O O O O O Yb O O O O Yb O Yb Yb O O Ta O O Yb Ta Yb", "tags": "1110101011001110101010100111111101010000011100000000000110011100111100011122121222121121222221111111221212212122121121211121112222122112211121221111111111111111111111", "positions_angstrom": [[2.82, 5.67, 11.512], [7.878, 8.156, 9.828], [10.313, 4.096, 10.165], [5.884, 2.443, 5.48], [9.466, 6.161, 12.962], [0.564, 1.267, 5.395], [5.603, 9.046, 12.198], [8.22, 1.629, 8.28], [8.838, 5.827, 8.908], [3.936, 5.166, 10.457], [4.979, 0.571, 7.245], [3.121, 4.092, 7.662], [2.996, 5.875, 14.052], [0.293, 9.181, 9.554], [2.134, 0.044, 13.48], [8.508, 2.124, 5.24], [9.791, 2.212, 12.086], [9.2, 8.319, 5.857], [1.289, 8.072, 9.0], [8.0, 7.351, 5.251], [5.676, 1.222, 9.617], [5.835, 0.018, 8.498], [7.101, 4.615, 13.716], [1.862, 1.843, 8.757], [3.276, 1.653, 5.611], [4.3, 7.764, 9.073], [8.636, 1.837, 9.835], [3.225, 4.959, 9.015], [9.228, 6.169, 11.346], [2.141, 6.411, 12.843], [2.691, 3.515, 17.837], [0.752, 6.587, 9.53], [7.012, 6.582, 7.528], [9.997, 5.673, 9.996], [3.934, 6.487, 6.15], [2.833, 8.205, 9.571], [9.583, 1.3, 7.477], [5.411, 6.386, 5.455], [4.66, 1.943, 6.43], [0.157, 7.94, 5.208], [6.974, 6.236, 5.927], [4.773, 1.24, 11.938], [3.152, 1.834, 9.754], [9.998, 2.565, 10.569], [1.915, 0.639, 7.665], [9.534, 1.0, 5.873], [1.792, 3.168, 7.794], [2.84, 7.321, 5.29], [8.152, 7.243, 8.488], [7.395, 0.229, 8.092], [2.162, 9.77, 5.404], [4.149, 7.168, 7.591], [7.429, 4.682, 5.608], [3.195, 5.057, 6.375], [1.643, 8.293, 5.787], [7.36, 0.334, 12.614], [4.901, 6.578, 10.143], [9.048, 9.944, 5.606], [7.467, 2.858, 7.522], [10.341, 9.756, 12.274], [4.674, 3.706, 10.752], [5.734, 0.084, 12.707], [4.41, 3.12, 7.519], [1.981, 0.748, 6.02], [4.572, 2.036, 10.538], [0.635, 1.688, 9.8], [5.335, 9.049, 8.974], [0.645, 4.483, 16.454], [7.337, 3.072, 5.914], [9.196, 7.953, 7.46], [1.437, 8.235, 7.384], [1.093, 9.307, 13.169], [3.533, 9.26, 15.6], [9.203, 2.886, 18.139], [2.282, 0.511, 23.364], [0.529, 6.91, 23.788], [6.402, 5.604, 12.66], [2.285, 9.758, 21.78], [9.215, 0.096, 18.44], [5.782, 9.765, 21.777], [9.281, 0.512, 23.362], [5.782, 7.238, 21.977], [9.403, 8.791, 19.157], [5.782, 0.515, 23.361], [4.128, 5.705, 19.546], [5.233, 8.4, 17.862], [5.782, 1.988, 21.971], [9.252, 4.247, 19.611], [7.533, 8.352, 22.26], [7.532, 4.469, 23.734], [5.782, 5.764, 23.365], [0.533, 3.097, 22.262], [4.033, 4.468, 23.737], [1.713, 6.112, 18.729], [5.568, 9.772, 16.229], [1.683, 8.969, 16.218], [4.501, 6.04, 16.787], [7.489, 3.508, 20.193], [2.927, 2.713, 14.964], [6.997, 3.034, 13.606], [0.532, 4.467, 23.734], [9.282, 7.233, 21.968], [0.583, 3.567, 20.088], [7.535, 6.912, 23.787], [7.534, 8.59, 20.001], [7.533, 3.102, 22.26], [2.282, 7.23, 21.974], [5.104, 0.272, 14.249], [4.031, 8.35, 22.264], [5.75, 4.368, 19.529], [7.532, 9.719, 23.735], [0.53, 9.717, 23.731], [5.681, 2.985, 18.125], [2.282, 1.98, 21.973], [4.004, 3.208, 20.137], [4.232, 0.437, 19.658], [4.03, 6.91, 23.792], [3.973, 1.955, 18.322], [9.283, 1.983, 21.973], [7.543, 10.367, 15.771], [10.168, 8.374, 17.251], [2.389, 4.492, 19.642], [4.031, 3.101, 22.262], [3.529, 7.158, 18.255], [6.748, 5.658, 18.33], [5.709, 9.48, 19.549], [2.282, 5.761, 23.366], [5.781, 4.516, 21.779], [4.031, 1.66, 23.788], [4.033, 9.719, 23.737], [2.34, 10.04, 19.715], [7.531, 1.662, 23.786], [9.28, 9.761, 21.777], [3.957, 8.427, 20.105], [8.117, 1.252, 17.336], [9.283, 4.51, 21.776], [0.532, 1.658, 23.792], [8.545, 6.561, 16.365], [0.054, 6.23, 17.219], [0.593, 8.813, 20.13], [9.282, 5.763, 23.36], [1.888, 1.184, 18.737], [0.533, 8.347, 22.259], [2.284, 4.509, 21.781], [1.878, 6.939, 16.413], [1.987, 8.035, 12.634], [2.395, 8.904, 18.11], [6.476, 7.968, 15.594], [0.367, 8.873, 14.617], [2.789, 4.852, 15.797], [4.305, 0.96, 16.597], [8.596, 7.512, 13.338], [9.372, 1.713, 15.818], [8.743, 4.92, 13.702], [9.254, 9.94, 10.589], [6.411, 0.176, 18.039], [8.675, 8.484, 15.304], [0.647, 2.356, 17.096], [0.561, 5.989, 13.132], [1.626, 0.587, 16.071], [3.162, 0.888, 14.906], [9.544, 6.1, 18.961], [6.545, 4.968, 15.252], [8.544, 1.716, 13.725], [6.502, 6.28, 16.545], [6.794, 7.42, 11.757]]}, "structure_after_r2SCAN": {"cell_angstrom": [10.5, 10.5, 29.0], "elements": "O O O O Si O O Si O Si O Si O O O O O Si Si O O Si Si Si O Si O O O Si O O O Si Si O O O Si O Si O O Si O Si O O Si O O O O O Si O O O O O O Si O Si Si O O O Si O O Si O O Hf O O O O O Hf O Hf Hf O O O Hf Hf O Hf Hf O O Hf Hf O O O O O O O O O Hf O O Hf Hf O O O O O O O Hf O O O Hf Hf Hf O Hf Hf O O O Hf O O O Hf O O O Hf O Hf O Hf O O O O O O Yb O O O O Yb O Yb Yb O O Ta O O Yb Ta Yb", "tags": "1110101011001110101010100111111101010000011100000000000110011100111100011122121222121121222221111111221212212122121121211121112222122112211121221111111111111111111111", "positions_angstrom": [[2.807, 5.676, 11.417], [7.867, 8.126, 9.834], [10.381, 4.06, 10.022], [5.884, 2.443, 5.48], [9.68, 6.194, 12.886], [0.564, 1.267, 5.395], [5.683, 9.021, 12.039], [8.22, 1.629, 8.28], [8.85, 5.83, 8.902], [3.97, 5.174, 10.42], [4.979, 0.571, 7.245], [3.121, 4.092, 7.662], [3.308, 6.069, 13.862], [0.273, 9.059, 9.636], [2.422, 0.1, 13.276], [8.508, 2.124, 5.24], [9.879, 2.284, 12.045], [9.2, 8.319, 5.857], [1.318, 8.046, 8.989], [8.0, 7.351, 5.251], [5.689, 1.257, 9.571], [5.835, 0.018, 8.498], [7.373, 4.528, 13.596], [1.862, 1.843, 8.757], [3.276, 1.653, 5.611], [4.317, 7.767, 9.069], [8.649, 1.87, 9.821], [3.258, 4.96, 8.994], [9.525, 6.194, 11.275], [2.29, 6.521, 12.744], [3.124, 3.57, 17.569], [0.86, 6.496, 9.335], [7.012, 6.582, 7.528], [10.106, 5.642, 9.873], [3.934, 6.487, 6.15], [2.855, 8.217, 9.566], [9.583, 1.3, 7.477], [5.411, 6.386, 5.455], [4.66, 1.943, 6.43], [0.157, 7.94, 5.208], [6.974, 6.236, 5.927], [4.872, 1.236, 11.877], [3.154, 1.852, 9.759], [10.034, 2.572, 10.517], [1.915, 0.639, 7.665], [9.534, 1.0, 5.873], [1.792, 3.168, 7.794], [2.84, 7.321, 5.29], [8.152, 7.243, 8.488], [7.395, 0.229, 8.092], [2.162, 9.77, 5.404], [4.149, 7.168, 7.591], [7.429, 4.682, 5.608], [3.195, 5.057, 6.375], [1.643, 8.293, 5.787], [7.55, 0.266, 12.226], [4.937, 6.577, 10.12], [9.048, 9.944, 5.606], [7.467, 2.858, 7.522], [10.464, 9.979, 12.291], [4.702, 3.716, 10.73], [5.924, 0.056, 12.481], [4.41, 3.12, 7.519], [1.981, 0.748, 6.02], [4.595, 2.064, 10.498], [0.633, 1.624, 9.779], [5.346, 9.051, 8.959], [1.024, 4.538, 16.268], [7.337, 3.072, 5.914], [9.196, 7.953, 7.46], [1.437, 8.235, 7.384], [1.296, 9.434, 13.021], [3.904, 9.311, 15.387], [9.597, 2.912, 17.888], [2.71, 0.571, 23.078], [0.957, 6.97, 23.502], [6.632, 5.475, 12.523], [2.713, 9.818, 21.494], [9.597, 0.18, 18.206], [6.211, 9.825, 21.49], [9.709, 0.572, 23.076], [6.21, 7.298, 21.691], [9.81, 8.91, 18.951], [6.21, 0.575, 23.074], [4.537, 5.737, 19.314], [5.616, 8.464, 17.616], [6.21, 2.048, 21.684], [9.678, 4.256, 19.36], [7.961, 8.412, 21.974], [7.961, 4.53, 23.447], [6.21, 5.825, 23.079], [0.962, 3.158, 21.976], [4.461, 4.529, 23.45], [2.142, 6.159, 18.468], [5.928, 9.839, 15.976], [2.078, 9.015, 16.018], [4.843, 6.126, 16.579], [7.903, 3.552, 19.926], [3.265, 2.794, 14.714], [7.294, 2.937, 13.571], [0.96, 4.528, 23.447], [9.711, 7.293, 21.681], [1.015, 3.603, 19.81], [7.963, 6.972, 23.501], [7.94, 8.655, 19.738], [7.961, 3.162, 21.973], [2.71, 7.291, 21.688], [5.476, 0.287, 14.064], [4.459, 8.41, 21.978], [6.167, 4.412, 19.286], [7.96, 9.78, 23.449], [0.959, 9.777, 23.444], [6.119, 3.023, 17.88], [2.71, 2.041, 21.686], [4.425, 3.252, 19.864], [4.652, 0.477, 19.357], [4.458, 6.97, 23.506], [4.397, 2.017, 18.054], [9.711, 2.044, 21.686], [7.913, 10.477, 15.439], [10.523, 8.422, 17.079], [2.807, 4.532, 19.362], [4.46, 3.161, 21.976], [3.943, 7.218, 18.083], [7.12, 5.743, 18.126], [6.125, 9.54, 19.271], [2.71, 5.821, 23.079], [6.21, 4.576, 21.492], [4.46, 1.721, 23.502], [4.462, 9.779, 23.451], [2.763, 10.109, 19.451], [7.959, 1.722, 23.499], [9.708, 9.821, 21.491], [4.389, 8.482, 19.85], [8.502, 1.333, 17.106], [9.711, 4.57, 21.49], [0.96, 1.719, 23.505], [8.901, 6.605, 16.149], [0.418, 6.285, 16.988], [1.026, 8.89, 19.866], [9.71, 5.824, 23.073], [2.306, 1.245, 18.49], [0.961, 8.407, 21.973], [2.712, 4.57, 21.494], [2.189, 7.001, 16.152], [2.071, 8.12, 12.411], [2.802, 8.948, 17.876], [6.85, 8.045, 15.39], [0.671, 8.966, 14.494], [3.137, 4.969, 15.589], [4.685, 1.036, 16.342], [8.79, 7.547, 13.216], [9.791, 1.72, 15.619], [8.981, 4.913, 13.567], [9.272, 9.978, 10.639], [6.823, 0.207, 17.75], [9.039, 8.54, 15.15], [1.045, 2.405, 16.862], [0.758, 6.094, 13.218], [2.018, 0.642, 15.86], [3.51, 0.969, 14.665], [9.967, 6.079, 18.719], [6.84, 4.967, 15.115], [8.76, 1.501, 13.65], [6.857, 6.346, 16.341], [6.88, 7.362, 11.71]]}, "run_times": ["melt and quench of 2 cells with the learned potential PET-MAD, 64 runs (166 atoms): 2,061 to 5,567 s each on 4 vCPUs (AMD EPYC, Intel Xeon).", "r²SCAN relaxation in VASP, 128 runs (166 atoms): 935 to 7,889 s each on 16 vCPUs (AMD EPYC, Intel Xeon).", "HSE06 single point in VASP, 4 runs (166 atoms): 1,552 to 1,945 s each on 16 vCPUs (AMD EPYC)."]}